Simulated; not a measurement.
{"formula": "(H3O)4(SO4)2·9H2O", "space_group": "Cm", "property": "refractive index and optical absorption", "method": {"name": "r²SCAN+rVV10 by independent particles, moved to HSE06's gap, without excitons, local fields, phonons or spin–orbit coupling", "program": "dft", "known_error": "In our tests on three crystals of molecules or rare-gas atoms the refractive index was 6 to 9% too high, partly because their relaxed cells are denser than the measured ones."}, "notes": ["The onsets rest on HSE06's gap, which is too narrow in such crystals, and leave out excitons, which lower a real edge and so take back much of that error, or reverse it. In our two tests, that gap lay 0.3 and 0.4 eV above the measured edge of absorption.", "The remaining notes are on the crystal's structure and ground state.", "In a crystal of molecules, the gap in r²SCAN+rVV10 was typically 35 to 45% narrower than by G₀W₀ in our tests."], "caution": "The crystal's structure or ground state is in some doubt; see the notes after the results.", "values": {"refractive_index_at_long_wavelengths": 1.47, "electronic_permittivity": 2.16, "refractive_index_at_589_nm": 1.48, "birefringence_at_long_wavelengths": 0.008, "birefringence_at_589_nm": 0.008, "abbe_number": 90, "onset_of_direct_absorption_at_1_per_μm_eV": 8.21, "onset_above_band_gap_eV": 0.98, "onset_of_direct_absorption_at_10_per_μm_eV": 9.23, "direct_absorption_at_589_nm_per_μm": 0, "efficiency_of_an_ideal_solar_cell_0.5_μm_thick_by_direct_absorption_percent": 0.0}, "structure": {"cell": {"a": 6.131, "b": 26.41, "c": 5.792, "beta": 111.07}, "sites": [["H", "2a", 0, 0, 0], ["H", "2a", 0.2346, 0, 0.7308], ["H", "4b", 0.0007, 0.2319, 0.2447], ["H", "4b", 0.0321, 0.0963, 0.2642], ["H", "4b", 0.0257, 0.2029, 0.526], ["H", "4b", 0.0733, 0.3951, 0.828], ["H", "4b", 0.0732, 0.4226, 0.5826], ["H", "4b", 0.0986, 0.0335, 0.475], ["H", "4b", 0.2273, 0.3277, 0.5771], ["H", "4b", 0.2473, 0.4672, 0.8917], ["H", "4b", 0.2372, 0.1955, 0.4132], ["H", "4b", 0.3202, 0.4194, 0.3417], ["H", "4b", 0.3557, 0.0299, 0.104], ["H", "4b", 0.3677, 0.2745, 0.8912], ["H", "4b", 0.4209, 0.2186, -0.0081], ["H", "4b", 0.4623, 0.347, 0.7852], ["S", "4b", 0.393, 0.1287, 0.1652], ["O", "2a", 0.1924, 0, 0.546], ["O", "2a", 0.2664, 0, 0.0164], ["O", "2a", 0.8309, 0, 0.9845], ["O", "4b", 0.0148, 0.4207, 0.2551], ["O", "4b", 0.1411, 0.4228, 0.7628], ["O", "4b", 0.116, 0.2194, 0.429], ["O", "4b", 0.1398, 0.1191, 0.051], ["O", "4b", 0.3599, 0.2512, 0.0219], ["O", "4b", 0.3869, 0.3178, 0.6826], ["O", "4b", 0.4416, 0.1623, 0.3841], ["O", "4b", 0.4846, 0.1517, -0.0135], ["O", "4b", 0.4913, 0.4182, 0.4]], "relaxed_in": "r²SCAN+rVV10", "starting_structure": "a calculated one from the Materials Project"}, "ground_state": {"method": "r²SCAN+rVV10", "program": "dft", "energy_above_hull_meV_per_atom": 0, "magnetic_order": "none"}, "notes_on_the_results": {"notes": ["Every transition is moved up by 1.32 eV, which makes the least direct gap 7.24 eV, as in HSE06. That is also its band gap.", "The transition across r²SCAN+rVV10's least direct gap, at Γ, is weak: its Kane energy 2|p|²/m is 0.02 eV, as a mean over polarisations. That is summed over the 2 transitions within about 0.03 eV of the lowest. The first transition at that point whose mean Kane energy is 1 eV or more lies 1.82 eV higher.", "Direct absorption that is under 1 per μm, but can still matter in a thick piece, begins at the least direct gap of 7.24 eV.", "Some polarisation reaches 1 per μm at 8.17 eV, and at 8.34 eV all of them do, a spread of 0.18 eV. The first polarisation lies at 34° from a and the last at 54° from a, 89° apart.", "Up to 14 eV, the mean ε₂, smoothed by 0.1 eV, has a peak of 2.4 at 11.3 eV.", "The remaining notes are on the crystal's structure and ground state.", "Learned potentials relaxed some other structures of this formula and put them higher, and DFT didn't calculate them, so one may still be lower."]}, "run_times": {"this_property": ["HSE06 single point with band energies (53 atoms, 12 k-points, bands at 4 k-points): 16 s on 16 vCPUs (AMD EPYC).", "r²SCAN+rVV10 single point with independent-particle optics (53 atoms, 40 k-points, 206 bands, k·p interpolation between the k-points): 59 s on 16 vCPUs (Intel Xeon).", "r²SCAN+rVV10 single point with independent-particle optics (53 atoms, 40 k-points, 1 k-point for the optics, 86 empty bands): 23 s on 16 vCPUs (AMD EPYC).", "Together these used 26 vCPU-minutes."]}}